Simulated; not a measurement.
{"formula": "Tl2USb2S6", "space_group": "P-1", "property": "Mössbauer parameters", "of": {"nucleus": "121Sb"}, "method": {"name": "r²SCAN+rVV10", "program": "dft", "known_error": "In our tests its isomer shifts missed 16 measured ones by 0.5 mm/s on average, and its quadrupole couplings missed 83 measured ones of various elements, three of them Sb's, by 10% in the median."}, "notes": ["The parameters are for atoms at rest. Velocities are for the γ ray of 37.13 keV. The coupling is eQVzz, for the ground level's tabulated quadrupole moment Q of −543 mb (Stone, IAEA, INDC(NDS)-0833, 2021).", "The hyperfine field rests on the calculated magnetic order, leaves out its orbital and dipolar parts, and isn't given as a value. At Sb in Pd₂MnSb it was 15% too large (Phys. Rev. C 13, OSTI 7362589).", "The isomer shift is against InSb, from the density at the nucleus by a straight line that is fitted to the measured shifts of 16 sites. In our tests that line put InSb itself at +0.47 mm/s, and not at zero. How well it ranks similar crystals hasn't been tested.", "Spin–orbit coupling is left out, which can move the gradients at and beside Tl, U and Sb. In our tests it moved some heavy elements' by next to nothing, and Bi's in Bi₂Se₃ by over half.", "The gradients are those of the magnetic state, whose order, uneven filling of the orbitals or slight distortion can give a site a gradient or an asymmetry that the structure's symmetry forbids.", "The remaining notes are on the crystal's structure and ground state.", "A partly filled 5f shell has several states in r²SCAN, and a calculation can end in one that is up to 0.1 eV per atom above the lowest, with another gap and another ranking of the magnetic orders. An order of the 5f electrons can distort a crystal far more here than it really does: in our tests it strained a cubic one by 3.5%.", "The ground state's moments on uranium are the spins alone, without the orbital moments that spin–orbit coupling brings. The real moments on uranium, and their order, may be quite different, or they may vanish.", "r²SCAN puts the filled 5f levels of uranium too high and the empty ones too low, so the real gap may be much wider than r²SCAN's.", "With spin–orbit coupling a gap in r²SCAN+rVV10 is usually too narrow, so it needn't be nearer the real one than the gap without.", "r²SCAN+rVV10 can choose the wrong magnetic order, or give one to a crystal that really has none."], "caution": "The crystal's structure or ground state is in some doubt; see the notes after the results.", "structure": {"cell": {"a": 7.087, "b": 7.124, "c": 7.577, "alpha": 77.16, "beta": 69.44, "gamma": 60.75}, "sites": [["Tl", "2i", 0.2169, 0.6464, 0.4976], ["U", "1a", 0, 0, 0], ["Sb", "2i", 0.3271, 0.3338, 0.0214], ["S", "2i", 0.0061, 0.3651, 0.7875], ["S", "2i", 0.2126, 0.0464, 0.2116], ["S", "2i", 0.4119, 0.7327, 0.7937]], "relaxed_in": "r²SCAN+rVV10", "starting_structure": "a calculated one from the Alexandria database"}, "values": {"sites": {"Sb": {"isomer_shift_mm_per_s": -5.94, "quadrupole_coupling_mm_per_s": 8.01, "Vzz_1e21_V_per_m2": -18.3, "asymmetry": 0.17, "Vzz_axis": "at 54° to its shortest bond (to S)", "contact_hyperfine_field_T": null}}}, "ground_state": {"method": "r²SCAN+rVV10", "program": "dft", "energy_above_hull_meV_per_atom": 44, "magnetic_order": "antiferromagnetic", "kind_of_order_is_decided_in_this_method": false}, "notes_on_the_results": {"notes": ["At Sb the calculation gives a contact hyperfine field of size 0.7 T.", "By Löwdin's projections, Sb's valence shell holds 1.84 s and 2.35 p electrons, of which the p orbital along the axis of Vzz holds 0.90 electrons, and the two across it 0.72 each on average. These counts move charge from anions to cations, so they compare only between sites with like neighbours, and to about 0.03 electron. In our tests an imbalance of under 0.2 electron followed the gradient poorly. In a few test crystals an s electron was worth about −19 mm/s of shift, and a p electron +1.", "The remaining notes are on the crystal's structure and ground state.", "The crystal's relaxation began in space group C2/m with 11 atoms in the primitive cell, and didn't keep that symmetry.", "The magnetic order is undecided, since the lowest states are too close to rank with confidence.", "The gap depends on the order: in r²SCAN+rVV10 and on the same k-points, another state, with a net moment of 2.0 μB per formula unit, has a gap that is 0.11 eV narrower."]}, "run_times": {"this_property": ["r²SCAN+rVV10 single point with electric field gradients (22 atoms, 90 k-points, spin-polarised): 29 min on 16 vCPUs (Intel Xeon).", "r²SCAN+rVV10 single point (22 atoms, 90 k-points, spin-polarised): 16 min on 16 vCPUs (Intel Xeon).", "Together these used 12 vCPU-hours."]}}